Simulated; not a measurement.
{"formula": "TiNi5Al2", "space_group": "I4/mmm", "property": "orbital make-up of the electronic states", "method": {"name": "r²SCAN, with Löwdin's projections of the states", "program": "our DFT code", "known_error": "In our tests on 61 crystals, our DFT code and VASP agreed within 0.05 eV on a centre and 1 point on a share nine times in ten, but another choice of orbitals often changes a share by 10 to 60% of itself, and typically moves a centre by 0.1 eV, or by 0.3 for an early metal's d and 0.7 for a metal's p."}, "notes": ["Our DFT code projects the states on free atoms' orbitals, made orthogonal by Löwdin's method, and our own script averages over energy, so counts and shares are approximate.", "A shell's centre is the mean energy of the middle 80% of its filled states, over all its element's atoms, and its marks are the means around their 10% and 90% points. Its count includes its share of the bonds, so a formally empty shell has one too.", "Energies are from the Fermi level, and states are counted down to −12 eV, or −17 for Ti 3d and Al 3p. A shell may have gaps between its marks, so its centre is a mean and needn't be a level. Weight in a distant band can pull a mark far out, and the centre too.", "Densities of states are of both spins, and are converged to about 5%, except beside narrow peaks and in dips. Those at the Fermi level are averaged over about 0.1 eV, so beside a steep edge they take in its tail.", "The rest of the states lies in shells that aren't named, such as most elements' outer s, or in no orbital, as between the atoms. Most metals' empty p shells aren't projected on, so their neighbours' counts and shares take in part of that weight."], "structure": {"cell": {"a": 3.721, "c": 13.41}, "sites": [["Ti", "2a", 0, 0, 0], ["Ni", "2b", 0, 0, 0.5], ["Ni", "8g", 0, 0.5, 0.1279], ["Al", "4e", 0, 0, 0.2518]], "relaxed_in": "r²SCAN", "starting_structure": "a calculated one from the Alexandria database"}, "values": {"filled_shells": {"Ti 3d": {"electrons_per_atom": 2.9, "centre_eV": -2.76, "lower_mark_eV": -4.6, "upper_mark_eV": -0.8}, "Ni 3d": {"electrons_per_atom": 8.9, "centre_eV": -2.34, "lower_mark_eV": -3.9, "upper_mark_eV": -1.0}, "Al 3p": {"electrons_per_atom": 2.5, "centre_eV": -4.64, "lower_mark_eV": -8.5, "upper_mark_eV": -1.3}}, "states_at_the_fermi_level_per_eV_per_atom": 0.34, "mean_states_per_eV_per_atom_in_ranges_from_the_fermi_level": {"−1.5 to 0 eV": 0.94, "−0.3 to 0 eV": 0.35, "0 to 0.3 eV": 0.32, "0 to 1.5 eV": 0.66}, "shares_at_the_fermi_level_percent": {"Ni 3d": 55, "Al 3p": 18, "Ti 3d": 13, "the rest": 14}, "states_at_the_fermi_level_per_eV_per_atom_of_its_element": {"Ti 3d": 0.36, "Ni 3d": 0.3, "Al 3p": 0.24}}, "ground_state": {"method": "r²SCAN", "program": "our DFT code", "energy_above_hull_meV_per_atom": 43, "magnetic_order": "none"}, "notes_on_the_results": {"notes": ["Within 1.5 eV of the Fermi level the density of states, per eV and atom and averaged over about 0.1 eV, is highest (1.85) at the lower end of that range. Within 1.5 eV of the Fermi level it is lowest (0.31) at −0.35 eV."]}, "run_times": {"this_property": ["Our DFT code, r²SCAN single point with density of states (8 atoms, 10×10×10 k-mesh, 18×18×18 k-mesh for the density of states): 20 s on 16 vCPUs (AMD EPYC)."]}}